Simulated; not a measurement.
{"formula": "VOF3", "space_group": "P2_1/c", "property": "Raman spectrum", "method": {"name": "harmonic modes at Γ, from force constants by displacements in r²SCAN+rVV10, and Born charges and Raman tensors by perturbation theory in r²SCAN, with Placzek's formula for a powder's areas at 532 nm and 300 K, off resonance", "program": "The DFT code, with our own scripts for the modes, their symmetries and their areas", "known_error": "In our tests on 40 insulators, half of 110 measured Raman lines were met within 1.4%, and nine in ten within 7%; the line of largest area was the one that is measured strongest in 8 of 10 crystals (whose spectra we took from memory), and no efficiency was set against a measured one."}, "notes": ["Strongest means of largest area. Widths aren't calculated, and a narrow line may stand taller.", "Only a few kinds of bond are examined in naming a mode's motion, so it may also stretch others.", "The remaining notes are on the crystal's structure and ground state.", "A crystal with this formula and space group has been made, but this one began from another, predicted structure, and needn't have the same arrangement of atoms.", "In our tests on thirteen oxides of pentavalent V, the gap in r²SCAN was from 13% narrower than the measured one to 30% wider, and more often wider."], "caution": "Some of these results are doubtful; see the notes after them.", "structure": {"cell": {"a": 4.445, "b": 4.615, "c": 12.295, "beta": 111.15}, "sites": [["V", "4e", 0.1979, 0.2038, 0.1772], ["O", "4e", 0.4583, 0.5513, 0.694], ["F", "4e", 0.067, 0.0791, 0.2975], ["F", "4e", 0.1521, 0.578, 0.4256], ["F", "4e", 0.2897, 0.0632, 0.584]], "relaxed_in": "r²SCAN+rVV10", "starting_structure": "a calculated one from the Materials Project"}, "values": {"lines_allowed_by_symmetry": 30, "strongest_line_cm-1": 935, "strongest_line_percent_of_area": 25, "strongest_line_efficiency_1e-9_per_cm_per_sr": 740, "total_efficiency_1e-9_per_cm_per_sr": 3000, "lines": [{"frequency_cm-1": 39, "symmetry": "Bg", "area_percent_of_strongest": null, "kinetic_energy_and_motion": "V 45%, F 41%"}, {"frequency_cm-1": 43, "symmetry": "Ag", "area_percent_of_strongest": null, "kinetic_energy_and_motion": "F 44%, V 42%"}, {"frequency_cm-1": 62, "symmetry": "Bg", "area_percent_of_strongest": "<1", "kinetic_energy_and_motion": "F 45%, V 41%"}, {"frequency_cm-1": 120, "symmetry": "Ag", "area_percent_of_strongest": "<1", "kinetic_energy_and_motion": "F 74%, O 24%"}, {"frequency_cm-1": 155, "symmetry": "Ag", "area_percent_of_strongest": 28, "kinetic_energy_and_motion": "F 60%, V 27%"}, {"frequency_cm-1": 156, "symmetry": "Bg", "area_percent_of_strongest": 2, "kinetic_energy_and_motion": "F 85%"}, {"frequency_cm-1": 165, "symmetry": "Ag", "area_percent_of_strongest": 54, "kinetic_energy_and_motion": "F 69%, V 28%"}, {"frequency_cm-1": 171, "symmetry": "Ag", "area_percent_of_strongest": 15, "kinetic_energy_and_motion": "F 66%, V 31%"}, {"frequency_cm-1": 174, "symmetry": "Bg", "area_percent_of_strongest": 3, "kinetic_energy_and_motion": "F 91%"}, {"frequency_cm-1": 201, "symmetry": "Bg", "area_percent_of_strongest": "<1", "kinetic_energy_and_motion": "F 81%"}, {"frequency_cm-1": 205, "symmetry": "Ag", "area_percent_of_strongest": 4, "kinetic_energy_and_motion": "F 85%"}, {"frequency_cm-1": 254, "symmetry": "Ag", "area_percent_of_strongest": 6, "kinetic_energy_and_motion": "F 73%, V 24%"}, {"frequency_cm-1": 259, "symmetry": "Bg", "area_percent_of_strongest": 8, "kinetic_energy_and_motion": "F 73%, V 26%"}, {"frequency_cm-1": 273, "symmetry": "Ag", "area_percent_of_strongest": 12, "kinetic_energy_and_motion": "F 85%"}, {"frequency_cm-1": 283, "symmetry": "Bg", "area_percent_of_strongest": "<1", "kinetic_energy_and_motion": "F 53%, V 34%"}, {"frequency_cm-1": 306, "symmetry": "Ag", "area_percent_of_strongest": 8, "kinetic_energy_and_motion": "F 77%"}, {"frequency_cm-1": 326, "symmetry": "Bg", "area_percent_of_strongest": 5, "kinetic_energy_and_motion": "F 74%"}, {"frequency_cm-1": 352, "symmetry": "Bg", "area_percent_of_strongest": 4, "kinetic_energy_and_motion": "F 92%"}, {"frequency_cm-1": 353, "symmetry": "Ag", "area_percent_of_strongest": 15, "kinetic_energy_and_motion": "O 62%, F 29%"}, {"frequency_cm-1": 388, "symmetry": "Bg", "area_percent_of_strongest": 7, "kinetic_energy_and_motion": "O 59%, F 36%"}, {"frequency_cm-1": 399, "symmetry": "Ag", "area_percent_of_strongest": 10, "kinetic_energy_and_motion": "O 80%, F 16%"}, {"frequency_cm-1": 428, "symmetry": "Bg", "area_percent_of_strongest": 4, "kinetic_energy_and_motion": "O 66%, F 28%"}, {"frequency_cm-1": 505, "symmetry": "Ag", "area_percent_of_strongest": 19, "kinetic_energy_and_motion": "F 77%, V 19%; stretches V–F"}, {"frequency_cm-1": 556, "symmetry": "Bg", "area_percent_of_strongest": 16, "kinetic_energy_and_motion": "F 63%, V 23%; stretches V–F"}, {"frequency_cm-1": 729, "symmetry": "Ag", "area_percent_of_strongest": 7, "kinetic_energy_and_motion": "F 69%, V 30%; stretches V–F"}, {"frequency_cm-1": 736, "symmetry": "Bg", "area_percent_of_strongest": 4, "kinetic_energy_and_motion": "F 69%, V 30%; stretches V–F"}, {"frequency_cm-1": 768, "symmetry": "Ag", "area_percent_of_strongest": 56, "kinetic_energy_and_motion": "F 74%, V 22%; stretches V–F"}, {"frequency_cm-1": 802, "symmetry": "Bg", "area_percent_of_strongest": "<1", "kinetic_energy_and_motion": "F 66%, V 32%; stretches V–F"}, {"frequency_cm-1": 935, "symmetry": "Ag", "area_percent_of_strongest": 100, "kinetic_energy_and_motion": "O 69%, V 29%; stretches V–O"}, {"frequency_cm-1": 989, "symmetry": "Bg", "area_percent_of_strongest": 14, "kinetic_energy_and_motion": "O 77%, V 19%; stretches V–O"}], "optical_modes_by_where_symmetry_allows_them": {"Raman": "15Ag + 15Bg", "infrared": "14Au + 13Bu"}, "mean_electronic_permittivity": 3.22}, "ground_state": {"method": "r²SCAN+rVV10", "program": "dft", "energy_above_hull_meV_per_atom": 33, "magnetic_order": "none"}, "notes_on_the_results": {"notes": ["Its lines under 50 cm⁻¹ aren't counted among the strongest, in the shares or in the efficiencies. They lie close to the laser's own line, and their areas go nearly as the inverse square of an unsure frequency. As calculated, and in percent of the strongest line above 50 cm⁻¹, those areas are 1 at 39 and under 1 at 43 cm⁻¹.", "In the vibration at 935 cm⁻¹, with the largest move of an atom taken as 0.1 Å, the first-order changes of length include +0.13 Å for V–O (1.61 Å long) and −0.03 to 0.00 Å for V–F (1.71 to 1.86 Å long, and changing most at 1.71).", "For the three strongest lines above 50 cm⁻¹, the sites with at least 15% of the kinetic energy are: O (69%) and V (29%) in the Ag line at 935 cm⁻¹; F2 (50%), F3 (23%) and V (22%) in the Ag line at 768 cm⁻¹; F3 (30%), V (28%), F1 (21%) and F2 (18%) in the Ag line at 165 cm⁻¹. An element's sites are numbered in the structure's order.", "A separate calculation of its harmonic spectrum, by frozen waves, found no imaginary mode at its own wavevectors.", "The remaining notes are on the crystal's structure and ground state.", "The crystal lies 33 meV per atom above another structure of this formula, one from our own calculations in space group P2_1/c too but with its atoms arranged differently."]}, "run_times": {"this_property": ["r²SCAN+rVV10 finite-difference Γ-point phonons with their ground state (20 atoms, 40 k-points): 73 s on 16 vCPUs (AMD EPYC).", "r²SCAN DFPT permittivity and Born charges with their ground state (20 atoms, 40 k-points, further k-points of its own for the field's response): 17 s on 16 vCPUs (AMD EPYC).", "r²SCAN DFPT Raman tensors and χ⁽²⁾ with their ground state (20 atoms, 32 k-points, further k-points of its own for the field's response): 88 s on 16 vCPUs (Intel Xeon).", "Together these used 47 vCPU-minutes."]}}